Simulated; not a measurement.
{"formula": "Y5Rh2Ir", "space_group": "Pbam", "property": "relaxed structure and formation energy", "method": {"name": "r²SCAN", "program": "dft", "known_error": "On alloys and other crystals with few anions or none in our tests, it missed measured formation enthalpies by 0.05 eV per atom and volumes by 1.5% on average. Its competing phases and elements may have used any of our builds. Put on one zero, their energies agreed within 0.13 meV per atom in nine of ten, but about one magnetic run in fifty ended in another state."}, "notes": ["A learned potential took the relaxation's first steps, and DFT finished it. No distortion of lower symmetry was looked for, except any that an order of spins or orbitals brings, so the crystal may be unstable against one.", "The values with spin–orbit coupling rest on a further run, with no atom moved. All the others leave it out.", "The hull is built from a list of measured and predicted phases of these elements, in the same method. Most of those were relaxed by a learned potential and then loosely by DFT, which in a few left the potential's cell as it was.", "In our tests the cohesive energies of 22 transition metals missed by 0.4 eV per atom on average, and a compound carries its elements' errors in proportion.", "The states at the Fermi level are averaged over about 0.1 eV.", "A label such as Y1 counts that element's sites, in the structure's order.", "The formation energy is relative to hcp Y (ferromagnetic in r²SCAN, unlike the real metal; the moments lower that metal by about 40 meV per Y atom), fcc Rh and fcc Ir.", "Our list of phases has no other structure of this formula, so none was compared."], "values": {"formation_energy_eV_per_atom": -0.717, "energy_above_hull_meV_per_atom": 51, "cohesive_energy_eV_per_atom": 5.54, "band_gap_eV": 0.0, "states_at_fermi_level_per_eV_per_atom": 0.49, "unenhanced_sommerfeld_coefficient_mJ_per_K2_per_mol_of_atoms": 1.16, "density_g_per_cm3": 7.23, "volume_Å3_per_atom": 24.2, "magnetic_order": "none", "formation_energy_with_spin_orbit_eV_per_atom": -0.708, "band_gap_with_spin_orbit_eV": 0.0, "states_at_fermi_level_with_spin_orbit_per_eV_per_atom": 0.49, "dimensions_of_bonding": 3, "is_polar": false, "nearest_neighbours_Å": {"Y–Ir": 2.73, "Y–Rh": 2.84}, "neighbours": {"Y1": "4 Rh at 2.98 Å and 6 Y (4 at 3.46 and 2 at 3.53 Å)", "Y2": "1 Ir at 2.78 Å, 4 Rh (2 at 2.98 and 2 at 3.15 Å) and 5 Y (2 at 3.45, 1 at 3.53 and 2 at 3.56 Å)", "Y3": "2 Ir at 2.73 Å, 2 Rh at 2.84 and 3.03 Å and 7 Y at 3.45 to 3.56 Å", "Rh": "8 Y at 2.84 to 3.15 Å", "Ir": "6 Y (4 at 2.73 and 2 at 2.78 Å) [octahedron, angles 79 to 101°]"}, "lowest_mixture_of_other_formulas": [{"formula": "Y5Rh3", "space_group": "P4/ncc", "share_of_atoms": 0.667, "formation_energy_eV_per_atom": -0.737, "structure_is_by_analogy": true}, {"formula": "Y5Ir3", "space_group": "P4/ncc", "share_of_atoms": 0.333, "formation_energy_eV_per_atom": -0.832, "structure_is_from": "the Materials Project"}], "energy_above_that_mixture_meV_per_atom": 51}, "structure": {"cell": {"a": 7.561, "b": 12.198, "c": 4.199}, "sites": [["Y", "2a", 0, 0, 0], ["Y", "4g", 0.1679, 0.2971, 0], ["Y", "4h", 0.1712, 0.596, 0.5], ["Rh", "4h", 0.0258, 0.8277, 0.5], ["Ir", "2c", 0, 0.5, 0]], "relaxed_in": "r²SCAN", "before_relaxation": {"source": "a calculated one from the Alexandria database", "space_group": "Pbam", "cell": {"a": 7.614, "b": 12.237, "c": 4.215}, "sites": [["Y", "2a", 0, 0, 0], ["Y", "4g", 0.1667, 0.2967, 0], ["Y", "4h", 0.1728, 0.5957, 0.5], ["Rh", "4h", 0.0301, 0.827, 0.5], ["Ir", "2c", 0, 0.5, 0]]}}, "notes_on_the_results": {"notes": ["No lower state came from starting with parallel spins."]}, "run_times": {"relaxation_and_ground_state": ["The learned potential PET-MAD, first guess at the structure, which DFT may not use (16 atoms): 15 s on 4 vCPUs (AMD EPYC).", "r²SCAN single point, 2 runs (16 atoms): 29 s (135 k-points, light settings) and 46 s (30 k-points, spin-polarised) on 4 vCPUs (Intel Xeon).", "r²SCAN single point, 3 runs (16 atoms): from 9 s (240 k-points) to 18 s (135 k-points, spin-polarised, light settings) on 16 vCPUs, summing to 41 s.", "r²SCAN relaxation (16 atoms, 120 k-points, 7 steps): 35 s on 16 vCPUs (Intel Xeon).", "r²SCAN single point with band energies (16 atoms, 112 k-points, bands at 126 k-points): 22 s on 16 vCPUs (Intel Xeon).", "r²SCAN single point with density of states (16 atoms, 48 k-points, 384-point k-mesh for the density of states): 14 s on 16 vCPUs (Intel Xeon).", "r²SCAN+SOC single point with density of states (16 atoms, 48 k-points, 384-point k-mesh for the density of states): 43 s on 16 vCPUs (AMD EPYC).", "Together these used 47 vCPU-minutes."]}}